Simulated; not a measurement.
{"formula": "Au2AgGe", "space_group": "P4/mmm", "property": "Bader charges", "method": {"name": "r²SCAN, with Bader's analysis of the density", "program": "our DFT code", "known_error": "In our tests on over 100 crystals, our DFT code's and VASP's mean charges of an element differed by 0.01 e in the median, and by about 0.3 e at most, in perchlorates, where our DFT code's match a calculation with all the electrons."}, "notes": ["A Bader charge is not an oxidation state: in a salt it's usually smaller, and in an alloy it also counts how the atoms share the space.", "Our own script averages the atoms' charges, and gives any maximum of the density on a bond between two like atoms of a non-metal or metalloid to those atoms.", "Electrons between the atoms, as in an electride, count as an atom's unless the density has a maximum there.", "The values leave out spin–orbit coupling."], "values": {"mean_charges_e": {"Au": -0.34, "Ag": 0.23, "Ge": 0.45}, "mean_basin_volumes_Å3": {"Au": 19.8, "Ag": 15.9, "Ge": 15.5}}, "structure": {"cell": {"a": 3.517, "c": 5.74}, "sites": [["Au", "2g", 0, 0, 0.251], ["Ag", "1c", 0.5, 0.5, 0], ["Ge", "1d", 0.5, 0.5, 0.5]], "relaxed_in": "r²SCAN", "starting_structure": "a calculated one from the Alexandria database"}, "ground_state": {"method": "r²SCAN", "program": "our DFT code", "energy_above_hull_meV_per_atom": 128, "magnetic_order": "none"}, "run_times": {"this_property": ["Our DFT code, r²SCAN single point with Bader charges (4 atoms, 3,072 k-points): 31 s on 4 vCPUs (Intel Xeon)."]}}